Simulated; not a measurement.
{"formula": "P2S7", "space_group": "P2_1/c", "property": "phonon spectrum", "method": {"name": "harmonic phonons by finite displacements in r²SCAN+rVV10", "program": "The DFT code for the forces and phonopy 4.13 for the interpolation, with our own scripts for the force constants and sums", "known_error": "In our tests of r²SCAN on insulators without moments, the highest optical frequency at Γ, without any longitudinal shift, was typically 1.3% from the measured one (91 crystals) and the entropy at 298 K 1.2% (62), with nine in ten within about 6 and 4%, but one soft polar mode was 30% too low."}, "notes": ["The force constants are from frozen waves at 8 distinct wavevectors, on a superlattice that is at least 13 Å across.", "The LO–TO splitting is from Born charges and ε∞ found by perturbation theory with r²SCAN.", "The sums over the modes are given whether or not the crystal survives to each temperature, and leave out anharmonicity and thermal expansion.", "An instability between the calculated wavevectors could be missed, as could a weak one to a uniform strain.", "The Debye temperature is that of a Debye spectrum with the same mean frequency, and can lie far from the usual one, which rests on the sound waves.", "The dispersion's lines are in the reciprocal axes of the conventional cell, and run from Γ up to the wave that doubles the primitive cell. A point with * is interpolated, which is least sure for the lowest branches, and can make a real mode imaginary. At ζ = 0 the longitudinal modes have their shift for that direction. Only the lowest and the highest modes are listed, and … stands for the rest.", "Wavevectors q are in the reciprocal axes of the conventional cell.", "The remaining notes are on the crystal's structure and ground state.", "The gap in r²SCAN+rVV10 is typically 20 to 30% too narrow, by our tests."], "values": {"has_imaginary_modes": false, "highest_frequency_cm-1": 721, "optical_frequencies_at_gamma_cm-1": [24, 36, 36, 40, 42, 44, 51, 54, 56, 64, 65, 71, 74, 79, 81, 88, 89, 93, 94, 95, 97, 112, 113, 119, 121, 124, 124, 133, 133, 139, 140, 154, 158, 160, 161, 162, 164, 169, 172, 174, 176, 176, 177, 201, 207, 207, 208, 224, 226, 227, 227, 237, 237, 251, 251, 253, 254, 265, 267, 268, 268, 276, 276, 277, 279, 365, 365, 368, 368, 378, 379, 380, 380, 400, 401, 406, 406, 411, 412, 427, 428, 473, 474, 476, 477, 491, 492, 501, 505, 524, 526, 527, 529, 542, 543, 546, 547, 670, 671, 674, 678, 697, 700, 703, 706], "frequencies_at_zone_boundary_cm-1": {"q = (0, 1/2, 0)": [16, 16, 24, 24, 41, 41, 45, 45, 47, 47, 53, 53, 57, 57, 72, 72, 83, 83, 88, 88, 93, 93, 97, 97, 112, 112, 119, 119, 124, 124, 133, 133, 140, 140, 156, 156, 160, 160, 163, 163, 171, 171, 175, 175, 176, 176, 205, 205, 207, 207, 225, 225, 227, 227, 237, 237, 251, 251, 254, 254, 266, 266, 268, 268, 276, 276, 278, 278, 365, 365, 369, 369, 379, 379, 380, 380, 400, 400, 406, 406, 412, 412, 427, 427, 473, 473, 476, 476, 491, 491, 505, 505, 525, 525, 527, 527, 544, 544, 546, 546, 673, 673, 681, 681, 699, 699, 704, 704], "q = (0, 0, 1/2)": [17, 17, 23, 23, 43, 43, 45, 45, 48, 48, 59, 59, 62, 62, 69, 69, 78, 78, 81, 81, 90, 90, 96, 96, 114, 114, 118, 118, 133, 133, 135, 135, 145, 145, 146, 146, 164, 164, 164, 164, 172, 172, 173, 173, 185, 185, 188, 188, 217, 217, 219, 219, 234, 234, 235, 235, 251, 251, 252, 252, 267, 267, 268, 268, 276, 276, 278, 278, 366, 366, 367, 367, 379, 379, 379, 379, 402, 402, 405, 405, 421, 421, 424, 424, 474, 474, 475, 475, 498, 498, 504, 504, 525, 525, 528, 528, 544, 544, 546, 546, 671, 671, 677, 677, 699, 699, 704, 704], "q = (1/2, 0, 0)": [32, 32, 36, 39, 48, 50, 54, 56, 57, 64, 64, 67, 67, 71, 71, 72, 74, 80, 84, 89, 89, 92, 97, 100, 113, 114, 116, 118, 119, 120, 134, 135, 136, 142, 159, 160, 165, 167, 169, 169, 171, 172, 178, 178, 180, 182, 203, 204, 208, 210, 220, 221, 222, 222, 236, 241, 248, 250, 251, 253, 267, 267, 267, 268, 269, 274, 274, 277, 363, 363, 363, 364, 378, 379, 379, 380, 397, 398, 406, 406, 412, 414, 428, 428, 472, 473, 475, 476, 495, 499, 502, 509, 524, 525, 525, 527, 541, 542, 546, 546, 673, 677, 677, 681, 709, 716, 717, 721], "q = (0, 1/2, 1/2)": [32, 32, 33, 33, 43, 43, 44, 44, 46, 46, 53, 53, 64, 64, 65, 65, 78, 78, 81, 81, 92, 92, 94, 94, 114, 114, 117, 117, 132, 132, 136, 136, 144, 144, 147, 147, 162, 162, 165, 165, 172, 172, 173, 173, 186, 186, 188, 188, 218, 218, 218, 218, 234, 234, 235, 235, 249, 249, 253, 253, 268, 268, 268, 268, 277, 277, 278, 278, 366, 366, 367, 367, 379, 379, 379, 379, 402, 402, 404, 404, 422, 422, 422, 422, 474, 474, 475, 475, 498, 498, 502, 502, 525, 525, 526, 526, 544, 544, 546, 546, 673, 673, 679, 679, 698, 698, 703, 703], "q = (1/2, 1/2, 0)": [35, 35, 36, 36, 47, 47, 56, 56, 63, 63, 65, 65, 67, 67, 73, 73, 78, 78, 85, 85, 92, 92, 96, 96, 113, 113, 117, 117, 119, 119, 136, 136, 138, 138, 160, 160, 165, 165, 168, 168, 172, 172, 179, 179, 181, 181, 203, 203, 209, 209, 220, 220, 223, 223, 238, 238, 249, 249, 252, 252, 267, 267, 269, 269, 271, 271, 276, 276, 363, 363, 363, 363, 379, 379, 380, 380, 398, 398, 406, 406, 413, 413, 428, 428, 472, 472, 476, 476, 496, 496, 506, 506, 524, 524, 526, 526, 542, 542, 546, 546, 675, 675, 677, 677, 713, 713, 720, 720], "q = (1/2, 0, 1/2)": [38, 38, 41, 41, 50, 50, 56, 56, 62, 62, 64, 64, 71, 71, 75, 75, 77, 77, 84, 84, 88, 88, 91, 91, 108, 108, 113, 113, 133, 133, 134, 134, 145, 145, 148, 148, 167, 167, 169, 169, 174, 174, 177, 177, 189, 189, 191, 191, 214, 214, 217, 217, 232, 232, 234, 234, 249, 249, 250, 250, 266, 266, 269, 269, 272, 272, 276, 276, 363, 363, 364, 364, 379, 379, 380, 380, 400, 400, 400, 400, 422, 422, 423, 423, 473, 473, 474, 474, 499, 499, 506, 506, 524, 524, 526, 526, 543, 543, 544, 544, 674, 674, 679, 679, 712, 712, 718, 718], "q = (1/2, 1/2, 1/2)": [40, 40, 42, 42, 48, 48, 57, 57, 61, 61, 64, 64, 70, 70, 77, 77, 81, 81, 82, 82, 87, 87, 88, 88, 110, 110, 112, 112, 133, 133, 134, 134, 147, 147, 147, 147, 167, 167, 169, 169, 176, 176, 176, 176, 189, 189, 191, 191, 215, 215, 216, 216, 233, 233, 233, 233, 248, 248, 251, 251, 267, 267, 268, 268, 273, 273, 276, 276, 363, 363, 363, 363, 379, 379, 379, 379, 400, 400, 400, 400, 422, 422, 422, 422, 474, 474, 474, 474, 499, 499, 505, 505, 525, 525, 525, 525, 544, 544, 544, 544, 675, 675, 677, 677, 714, 714, 717, 717]}, "dispersion_cm-1": {"(ζ, 0, 0)": {"ζ = 0": [0, 0, 0, 24, 36, 36, 40, 42, 45, 51, 54, 56, 65, 65, 71, 74, 79, "…", 697, 700, 703, 703, 706], "ζ = 1/4*": [21, 23, 29, 40, 40, 43, 47, 48, 51, 55, 59, 60, 64, 65, 72, "…", 687, 703, 710, 712, 715], "ζ = 1/2": [32, 32, 36, 39, 48, 50, 54, 56, 57, 64, 64, 67, 67, 71, 71, "…", 681, 709, 716, 717, 721]}, "(0, ζ, 0)": {"ζ = 0": [0, 0, 0, 24, 36, 36, 40, 42, 45, 51, 54, 56, 64, 65, 71, 74, 79, "…", 685, 697, 700, 703, 706], "ζ = 1/4*": [8, 12, 22, 24, 34, 37, 40, 44, 46, 52, 53, 57, 60, 61, 71, "…", 684, 697, 701, 702, 706], "ζ = 1/2": [16, 16, 24, 24, 41, 41, 45, 45, 47, 47, 53, 53, 57, 57, 72, 72, 83, 83, 88, 88, 93, 93, 97, 97, 112, 112, 119, 119, 124, 124, "…", 546, 546, 673, 673, 681, 681, 699, 699, 704, 704]}, "(0, 0, ζ)": {"ζ = 0": [0, 0, 0, 24, 36, 36, 40, 42, 45, 51, 54, 56, 64, 65, 71, 74, 79, "…", 678, 697, 700, 703, 706], "ζ = 1/4*": [8, 12, 26, 29, 31, 34, 40, 45, 49, 51, 54, 57, 65, 65, 69, "…", 677, 698, 699, 703, 705], "ζ = 1/2": [17, 17, 23, 23, 43, 43, 45, 45, 48, 48, 59, 59, 62, 62, 69, 69, 78, 78, 81, 81, 90, 90, 96, 96, 114, 114, 118, 118, 133, 133, "…", 546, 546, 671, 671, 677, 677, 699, 699, 704, 704]}}, "density_of_states": {"bin_width_cm-1": 40, "percent_of_modes": [4, 12, 9, 8, 10, 8, 11, 0, 0, 8, 6, 4, 4, 7, 0, 0, 3, 4, 0]}, "mean_frequency_cm-1": 279, "mean_frequency_by_element_cm-1": {"P": 397, "S": 245}, "debye_temperature_of_the_mean_frequency_K": 536, "widest_gap_cm-1": 122, "branch_groups": [{"branches": 56, "range_cm-1": [0, 241], "kinetic_energy_percent": {"S": 88, "P": 12}}, {"branches": 4, "range_cm-1": [247, 254], "kinetic_energy_percent": {"S": 76, "P": 24}}, {"branches": 8, "range_cm-1": [265, 279], "kinetic_energy_percent": {"S": 81, "P": 19}}, {"branches": 4, "range_cm-1": [362, 369], "kinetic_energy_percent": {"S": 93}}, {"branches": 4, "range_cm-1": [378, 381], "kinetic_energy_percent": {"S": 52, "P": 48}}, {"branches": 8, "range_cm-1": [397, 428], "kinetic_energy_percent": {"S": 92}}, {"branches": 4, "range_cm-1": [472, 477], "kinetic_energy_percent": {"S": 91}}, {"branches": 4, "range_cm-1": [491, 513], "kinetic_energy_percent": {"S": 54, "P": 46}}, {"branches": 4, "range_cm-1": [523, 529], "kinetic_energy_percent": {"P": 56, "S": 44}}, {"branches": 4, "range_cm-1": [541, 548], "kinetic_energy_percent": {"P": 60, "S": 40}}, {"branches": 8, "range_cm-1": [670, 721], "kinetic_energy_percent": {"P": 60, "S": 40}}], "zero_point_energy_meV_per_atom": 51.9, "vibrational_free_energy_meV_per_atom": {"50 K": 51, "100 K": 48, "200 K": 32, "298 K": 8, "600 K": -104, "1000 K": -311}, "vibrational_entropy_J_per_K_mol_atoms": {"50 K": 3.9, "100 K": 9.7, "200 K": 19.7, "298 K": 27.4, "600 K": 43.1, "1000 K": 55.4}, "isochoric_heat_capacity_J_per_K_mol_atoms": {"50 K": 5.8, "100 K": 11.2, "200 K": 17.6, "298 K": 20.7, "600 K": 23.7, "1000 K": 24.5}, "isochoric_specific_heat_at_298_K_J_per_g_K": 0.651, "mean_on_site_force_constant_N_per_m": {"P": 374, "S": 169}, "rms_displacement_along_one_axis_at_298_K_Å": {"P": 0.15, "S": 0.174}, "rms_displacement_along_one_axis_at_0_K_Å": {"P": 0.054, "S": 0.064}, "rms_displacement_by_axis_at_298_K_Å": {"P": {"a": 0.136, "b": 0.152, "c": 0.161}, "S": {"a": 0.158, "b": 0.174, "c": 0.188}}}, "structure": {"cell": {"a": 6.506, "b": 10.755, "c": 12.64, "beta": 93.64}, "sites": [["P", "4e", 0.02, 0.1824, 0.1005], ["P", "4e", 0.3432, 0.7059, 0.8197], ["S", "4e", 0.0325, 0.6461, 0.8224], ["S", "4e", 0.0766, 0.2204, 0.9414], ["S", "4e", 0.1533, 0.6571, 0.1058], ["S", "4e", 0.2336, 0.0708, 0.1548], ["S", "4e", 0.2875, 0.6205, 0.3942], ["S", "4e", 0.404, 0.7404, 0.6605], ["S", "4e", 0.4476, 0.0969, 0.6187]], "relaxed_in": "r²SCAN+rVV10", "starting_structure": "a calculated one from the Materials Project"}, "ground_state": {"method": "r²SCAN+rVV10", "program": "dft", "energy_above_hull_meV_per_atom": 0, "magnetic_order": "none"}, "notes_on_the_results": {"notes": ["The optical frequencies at Γ are without the shift of the longitudinal modes, which takes none above the highest.", "The zone's boundary is listed only where a wave doubles the cell. The softest mode there has 78% of its kinetic energy on S and 22% on P, and moves the atoms mostly along c."]}, "run_times": {"this_property": ["r²SCAN+rVV10 single point, 247 runs: from 11 s (36 atoms, 32 k-points) to 59 s (72 atoms, 16 k-points) on 16 vCPUs, summing to 2.5 h.", "r²SCAN DFPT permittivity and Born charges with their ground state (36 atoms, 24 k-points, further k-points of its own for the field's response): 60 s on 16 vCPUs (AMD EPYC).", "phonopy, phonon spectrum and thermal properties from given force constants (36 atoms): 8 s on 4 vCPUs (AMD EPYC).", "phonopy, phonon density of states from given force constants (36 atoms): 3 s on 4 vCPUs (AMD EPYC).", "phonopy, phonon dispersion from given force constants (36 atoms): 2 s on 4 vCPUs (AMD EPYC).", "Together these used 39 vCPU-hours."]}}